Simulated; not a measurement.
{"formula": "Ba2Pd12Sn7", "space_group": "P-3", "property": "relaxed structure and formation energy", "method": {"name": "r²SCAN", "program": "dft", "known_error": "On alloys and other crystals with few anions or none in our tests, it missed measured formation enthalpies by 0.05 eV per atom and volumes by 1.5% on average. Its competing phases and elements may have used any of our builds. Put on one zero, their energies agreed within 0.13 meV per atom in nine of ten, but about one magnetic run in fifty ended in another state."}, "notes": ["A learned potential took the relaxation's first steps, and DFT finished it. No distortion of lower symmetry was looked for, except any that an order of spins or orbitals brings, so the crystal may be unstable against one.", "The values with spin–orbit coupling rest on a further run, with no atom moved. All the others leave it out.", "The hull is built from a list of measured and predicted phases of these elements, in the same method. Most of those were relaxed by a learned potential and then loosely by DFT, which in a few left the potential's cell as it was.", "In our tests the cohesive energies of 22 transition metals missed by 0.4 eV per atom on average, and a compound carries its elements' errors in proportion.", "The states at the Fermi level are averaged over about 0.1 eV.", "A label such as Pd1 counts that element's sites, in the structure's order.", "The formation energy is relative to bcc Ba, fcc Pd (ferromagnetic in r²SCAN, unlike the real metal; the moments lower that metal by about 10 meV per Pd atom) and grey Sn.", "Our list of phases has no other structure of this formula, so none was compared.", "r²SCAN puts grey tin, the reference for Sn, about 0.1 eV per atom too far below white tin, the metal (against the real difference in Mehl et al., arXiv:2010.07168). So a metal's formation energy can be about 0.1 eV too high for each Sn atom, as our fit to measured intermetallics also finds, with a wide scatter. That changes its energy above the hull only where elemental Sn is a competing phase."], "structure": {"cell": {"a": 10.758, "c": 4.288}, "sites": [["Ba", "2d", "1/3", "2/3", 0.2586], ["Pd", "6g", 0.0582, 0.4356, 0.7434], ["Pd", "6g", 0.123, 0.2557, 0.2705], ["Sn", "1a", 0, 0, 0], ["Sn", "6g", 0.1048, 0.7093, 0.7633]], "relaxed_in": "r²SCAN", "before_relaxation": {"source": "a calculated one from the Alexandria database", "space_group": "P-3", "cell": {"a": 10.868, "c": 4.295}, "sites": [["Ba", "2d", "1/3", "2/3", 0.2583], ["Pd", "6g", 0.0576, 0.4355, 0.7444], ["Pd", "6g", 0.1215, 0.2561, 0.2692], ["Sn", "1a", 0, 0, 0], ["Sn", "6g", 0.1073, 0.71, 0.7622]]}}, "values": {"formation_energy_eV_per_atom": -0.574, "energy_above_hull_meV_per_atom": 51, "cohesive_energy_eV_per_atom": 4.2, "band_gap_eV": 0.0, "states_at_fermi_level_per_eV_per_atom": 0.51, "unenhanced_sommerfeld_coefficient_mJ_per_K2_per_mol_of_atoms": 1.19, "density_g_per_cm3": 9.21, "volume_Å3_per_atom": 20.47, "magnetic_order": "none", "formation_energy_with_spin_orbit_eV_per_atom": -0.569, "band_gap_with_spin_orbit_eV": 0.0, "states_at_fermi_level_with_spin_orbit_per_eV_per_atom": 0.51, "dimensions_of_bonding": 3, "is_polar": false, "nearest_neighbours_Å": {"Pd–Sn": 2.65, "Ba–Sn": 3.45}, "neighbours": {"Ba": "6 Sn (3 at 3.45 and 3 at 3.47 Å) and 12 Pd at 3.45 to 3.83 Å", "Pd1": "4 Sn (1 at 2.69, 1 at 2.73 and 2 at 2.74 Å), 5 Pd at 2.94 to 3.27 Å and 3 Ba (1 at 3.45, 1 at 3.53 and 1 at 3.78 Å)", "Pd2": "4 Sn at 2.65 to 2.74 Å, 7 Pd at 2.94 to 3.33 Å and 1 Ba at 3.83 Å", "Sn1": "6 Pd at 2.65 Å [octahedron, angles 78 to 102°]", "Sn2": "7 Pd at 2.66 to 2.74 Å and 2 Ba at 3.45 and 3.47 Å"}, "shortest_distances_of_other_pairs_Å": {"Sn–Sn": 3.95}, "lowest_mixture_of_other_formulas": [{"formula": "Pd2Sn", "space_group": "Pnma", "share_of_atoms": 0.429, "formation_energy_eV_per_atom": -0.528, "structure_is_from": "the Materials Project"}, {"formula": "BaPd4Sn2", "space_group": "I4/mcm", "share_of_atoms": 0.333, "formation_energy_eV_per_atom": -0.66, "structure_is_from": "Alexandria"}, {"formula": "BaPd2Sn2", "space_group": "P2_1/m", "share_of_atoms": 0.238, "formation_energy_eV_per_atom": -0.752, "structure_is_from": "OQMD"}], "energy_above_that_mixture_meV_per_atom": 51}, "notes_on_the_results": {"notes": ["No lower state came from starting with parallel spins."]}, "run_times": {"relaxation_and_ground_state": ["The learned potential PET-MAD, first guess at the structure, which DFT may not use (21 atoms): 10 s on 4 vCPUs (AMD EPYC).", "r²SCAN single point, 2 runs (21 atoms): 28 s (81 k-points, light settings) and 43 s (24 k-points, spin-polarised) on 4 vCPUs (Intel Xeon).", "r²SCAN single point, 3 runs (21 atoms): from 11 s (81 k-points, spin-polarised, light settings) to 39 s (300 k-points) on 16 vCPUs, summing to 65 s.", "r²SCAN relaxation (21 atoms, 84 k-points, 6 steps): 42 s on 16 vCPUs (Intel Xeon).", "r²SCAN single point with band energies (21 atoms, 144 k-points, bands at 104 k-points): 66 s on 16 vCPUs (Intel Xeon).", "r²SCAN single point with density of states (21 atoms, 45 k-points, 360-point k-mesh for the density of states): 23 s on 16 vCPUs (Intel Xeon).", "r²SCAN+SOC single point with density of states (21 atoms, 45 k-points, 360-point k-mesh for the density of states): 81 s on 16 vCPUs (Intel Xeon).", "Together these used 79 vCPU-minutes."]}}